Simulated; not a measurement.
{"formula": "La2AuSn", "space_group": "P2_1/m", "property": "Bader charges", "method": {"name": "r²SCAN, with Bader's analysis of the density", "program": "our DFT code", "known_error": "In our tests on over 100 crystals, our DFT code's and VASP's mean charges of an element differed by 0.01 e in the median, and by about 0.3 e at most, in perchlorates, where our DFT code's match a calculation with all the electrons."}, "notes": ["A Bader charge is not an oxidation state: in a salt it's usually smaller, and in an alloy it also counts how the atoms share the space.", "Our own script averages the atoms' charges, and gives any maximum of the density on a bond between two like atoms of a non-metal or metalloid to those atoms.", "Electrons between the atoms, as in an electride, count as an atom's unless the density has a maximum there.", "The values leave out spin–orbit coupling."], "caution": "The crystal's structure or ground state is in some doubt; see the notes after the results.", "values": {"mean_charges_e": {"La": 1.44, "Au": -1.5, "Sn": -1.38}, "mean_basin_volumes_Å3": {"La": 25.5, "Au": 33.1, "Sn": 37.6}}, "structure": {"cell": {"a": 6.432, "b": 4.61, "c": 8.777, "beta": 110.72}, "sites": [["La", "2e", 0.2167, 0.25, 0.4398], ["La", "2e", 0.2212, 0.25, 0.9162], ["Au", "2e", 0.6645, 0.25, 0.2953], ["Sn", "2e", 0.6657, 0.25, 0.7921]], "relaxed_in": "r²SCAN", "starting_structure": "a calculated one from the Alexandria database"}, "ground_state": {"method": "r²SCAN", "program": "our DFT code", "energy_above_hull_meV_per_atom": 45, "magnetic_order": "ferromagnetic", "kind_of_order_is_decided_in_this_method": false}, "notes_on_the_results": {"notes": ["The remaining notes are on the crystal's structure and ground state.", "The magnetic order is undecided, since the lowest states are too close to rank with confidence. DFT often gives a metal weak moments that the real one lacks, so this one's may not be real."]}, "run_times": {"this_property": ["Our DFT code, r²SCAN single point with Bader charges (8 atoms, 360 k-points, spin-polarised): 69 s on 16 vCPUs (Intel Xeon)."]}}